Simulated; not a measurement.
{"material": "amorphous Ti₈₀Bi₂₀ oxide", "nominal_atomic_percent": {"Bi": 6.9, "O": 65.52, "Ti": 27.59}, "how_its_cells_were_made": "The learned potential PET-MAD-S 1.6 cooled 6 melts of about 100 atoms (starting temperature 2700 to 3300 K) at 60 to 72 K/ps, with its pressure corrected to DFT's, to 45% of their starting temperature, and then to 300 K in a few ps. VASP, in r²SCAN+rVV10 without spin, then relaxed each glass's atoms and volume at 0 K. Springs kept the hot anions from pairing. So fast a quench leaves more disorder than a real glass has, and the composition may really crystallise or unmix.", "cells": 6, "density": {"method": "The volume that VASP's r²SCAN+rVV10 gave after the learned potential's quench.", "known_error": "It was 4% from the measured density (root mean square) in 45 oxide glasses and dense films.", "g_per_cm3": 5.17}, "thermal_conductivity": {"method": "Calculated by the harmonic theory of Allen and Feldman, in r²SCAN+rVV10 without spin, by our plane-wave PAW DFT code. That relaxed each cell's atoms again at its volume, to 0.003 eV/Å, and found its force constants by perturbation theory, at 500 eV and Γ. They were interpolated to 4×4×4 wavevectors, with the long-ranged forces of the Born charges. A mode's diffusivity sums its couplings to the others by the heat flux, and we gave that sum's delta function a Gaussian's standard deviation of 1.1 to 1.2 meV, which is four spacings of the lower half of the modes. The modes have Bose–Einstein statistics, and the structure is frozen at every temperature. Anharmonicity, the long free paths of sound waves, any electrons' heat and a film's interfaces are left out.", "known_error": "It usually reads low, and it failed its check on films. For about 55 bulk oxide glasses at room temperature, it gave a median 0.8 of the measured value, and 0.65 to 1.1 for eight in ten. About a quarter of those were measured as diffusivities, which we multiplied by our own heat capacities. For 19 oxide and nitride films the median was 0.8 too, but that range was 0.5 to 1.6, and it predicted the changes between one laboratory's films no better than assuming none. In–Zn and In–Ga–Zn oxides read 0.45 to 0.75, and no oxide of Hf or Zr could be checked. Other temperatures are nearly unchecked, and the cold values can be much lower still, as Si₃N₄'s was at 100 K.", "numerical_tests": "In tests on three to fourteen oxide cells each, other k-points, a higher cutoff or HSE06 moved the value at 300 K by under 2%. Twice the atoms moved Al₂O₃'s by 2%, and SiO₂'s by −1 ± 8%. VASP's force constants, with our own sum, agreed within 3% in two cells.", "at_300_k_w_per_m_k": 0.959, "its_standard_error_over_the_cells": 0.03, "by_cell_at_300_k_w_per_m_k": {"1": 1.0, "2": 0.935, "3": 1.03, "4": 0.934, "5": 1.01, "6": 0.849}, "thermal_diffusivity_at_300_k_mm2_per_s": 0.38, "by_temperature_w_per_m_k": {"100 K": 0.414, "150 K": 0.62, "200 K": 0.772, "250 K": 0.881, "300 K": 0.959, "400 K": 1.06, "500 K": 1.11, "600 K": 1.15}}, "minimum_thermal_conductivity": {"method": "Cahill and Pohl's formula, for comparison, with the speeds of sound from Voigt's averages of VASP's r²SCAN+rVV10 elastic constants. For those a learned potential proposed how the ions follow a strain.", "known_error": "For about 75 oxides and nitrides, the value at 300 K was a median 1.0 times the measured one, and 0.7 to 1.6 for eight in ten. Such cells' Young's moduli average about a fifth under the measured ones, so the speeds are probably a tenth low.", "longitudinal_and_transverse_speeds_km_per_s": [5.34, 2.85], "at_300_k_w_per_m_k": 1.0, "at_high_temperature_w_per_m_k": 1.2}, "thermodynamics": {"method": "Our harmonic sums over the same r²SCAN+rVV10 modes of our DFT code, at constant volume.", "known_error": "They weren't checked against measurements. They leave out anharmonicity, expansion, the glass transition and the configurational entropy.", "heat_capacity_j_per_g_k": {"100 K": 0.193, "150 K": 0.299, "200 K": 0.382, "250 K": 0.444, "300 K": 0.489, "400 K": 0.547, "500 K": 0.581, "600 K": 0.601}, "vibrational_entropy_at_300_k_j_per_k_and_mole_of_atoms": 19.2, "zero_point_energy_mev_per_atom": 70.0}, "vibrations": {"method": "Our sums over the same harmonic r²SCAN+rVV10 modes and Allen–Feldman diffusivities of our DFT code, with the cells pooled. A participation ratio is 1 where all atoms share a mode's energy equally.", "known_error": "They weren't checked against measurements. In four cells of various glasses, VASP's wavenumbers agreed within about 5 cm⁻¹ (root mean square). So small a cell describes the lowest band poorly, and overstates a localised mode's participation ratio.", "columns": ["per cent of the modes", "their mean diffusivity in mm²/s", "per cent of the conductivity at 300 K", "their mean participation ratio at Γ", "per cent of the infrared intensity at Γ, by the Born charges of every cell"], "by_wavenumber_per_cm": {"0 to 50": [2.0, 0.61, 4.2, 0.06, 0.3], "50 to 100": [6.9, 0.347, 8.3, 0.14, 1.4], "100 to 150": [7.2, 0.433, 10.7, 0.41, 2.3], "150 to 200": [8.4, 0.44, 12.3, 0.45, 3.9], "200 to 250": [9.0, 0.424, 12.3, 0.44, 6.6], "250 to 300": [8.7, 0.411, 10.9, 0.46, 8.4], "300 to 350": [8.2, 0.392, 9.3, 0.46, 10.0], "350 to 400": [7.4, 0.359, 7.2, 0.43, 10.2], "400 to 450": [7.4, 0.334, 6.2, 0.4, 10.5], "450 to 500": [7.0, 0.305, 5.0, 0.39, 10.8], "500 to 550": [6.0, 0.299, 3.8, 0.36, 9.3], "550 to 600": [5.0, 0.292, 2.8, 0.34, 8.0], "600 to 650": [4.5, 0.286, 2.2, 0.32, 5.6], "650 to 700": [2.8, 0.298, 1.3, 0.3, 3.9], "700 to 750": [2.6, 0.329, 1.2, 0.29, 2.6], "750 to 800": [2.8, 0.318, 1.1, 0.26, 2.4], "800 to 850": [2.3, 0.28, 0.7, 0.17, 2.0], "850 to 900": [1.4, 0.26, 0.4, 0.12, 1.5], "900 to 950": [0.5, 0.199, 0.1, 0.06, 0.4], "950 to 1000": [0.1, 0.057, 0.0, 0.04, 0.1]}}, "dielectric_response": {"method": "Perturbation theory in r²SCAN+rVV10 by our DFT code, on a shifted 2×2×2 mesh, with the ions' part from the harmonic modes at Γ. One soft mode can dominate that part in a cell, so these are medians over every cell.", "known_error": "These weren't themselves checked against measurements. In 356 oxide cells both constants were a median 2% above those of a method in VASP, whose static constant erred by about 25% against measured oxides. That one was 1.6 to 1.8 times too high for five of nine films with much La or Zr, and only 0.4 to 0.6 of the four highest measured constants, those of Nb₂O₅, SrTa₂O₆, LaLuO₃ and a bismuth borate.", "electronic_dielectric_constant": 5.64, "static_dielectric_constant": 34.8, "mean_born_charges_e": {"Bi": 4.74, "O": -2.71, "Ti": 5.25}}, "run_times": ["r²SCAN+rVV10 relaxation, perturbation theory with a field and Allen–Feldman sums in our DFT code, 6 runs (96 to 104 atoms): 489 to 772 s each on 16 vCPUs (AMD EPYC)."]}